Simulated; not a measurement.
{"formula": "CsGdS2", "space_group": "R-3m", "property": "surface energy and band edges", "of": {"face": "(1 0 -1 1)", "termination": "half a plane of Cs, with S at 0.80 Å beneath it as cut"}, "method": {"name": "r²SCAN+rVV10 on a slab, with HSE06 for the band edges that are marked so", "program": "dft", "known_error": "Magnets with a gap are untested, and on ten faces of other crystals ionisation energies were on average 0.8 eV too low in r²SCAN and 0.4 eV off in HSE06, and up to 1.7 and 1.1 too low."}, "notes": ["The slab was started in the crystal's magnetic order, and no other was tried at the face.", "The band edges are the crystal's own, and leave out the face's states in the gap.", "The moments are sizes, for each element's outermost atoms, however deep those lie. Each is within a sphere whose radius is about 0.4 of its atom's shortest bond, so a change in that bond at the face changes the value by that alone.", "The cut leaves half of one plane on each side, and a face that ends in a whole plane can have very different values.", "The cut breaks 9.0 Cs–S (3.47 Å) and 6.0 Gd–S (2.79 Å) bonds per nm², for the two new faces together.", "The slab's atoms weren't shaken in DFT, so any distortion that orders the orbitals at the face may have been missed. In our tests with a U on six faces whose ions have a choice of orbitals, shaking lowered two surface energies, by 12 and 23%.", "The slab is bare and stoichiometric. A learned potential (PET-OMat, with Tb for Gd) chose its cut and starting positions, from which r²SCAN+rVV10 relaxed it, with its middle held. A reconstruction may have been missed.", "The remaining notes are on the crystal's structure and ground state.", "The gap in r²SCAN+rVV10 is typically 20 to 30% too narrow, by our tests.", "r²SCAN+rVV10 can choose the wrong magnetic order, or give one to a crystal that really has none."], "values": {"surface_energy_J_per_m2": 0.62, "ionisation_energy_eV": 4.26, "electron_affinity_eV": 1.81, "ionisation_energy_hse06_eV": 4.61, "electron_affinity_hse06_eV": 1.56, "gap_at_face_eV": 2.28, "filled_surface_states_above_valence_top_eV": 0.17, "tensile_surface_stress_averaged_over_directions_N_per_m": 0.4, "outer_atoms_move_out_from_slab_middle_A": {"Cs": 0.37}, "moment_within_spheres_of_topmost_atoms_μB": {"Gd": 6.96}, "their_moment_within_spheres_in_the_crystal_μB": {"Gd": 6.97}}, "structure": {"cell": {"a": 4.106, "c": 24.085}, "sites": [["Cs", "3a", 0, 0, 0], ["Gd", "3b", 0, 0, 0.5], ["S", "6c", 0, 0, 0.2281]], "relaxed_in": "r²SCAN+rVV10", "starting_structure": "a measured one from the Crystallography Open Database", "slab": {"atoms": 48, "thickness_A": 21.1, "surface_cell": {"a": 8.21, "b": 8.37, "gamma": 104.2}}}, "ground_state": {"method": "r²SCAN+rVV10", "program": "dft", "energy_above_hull_meV_per_atom": 0, "magnetic_order": "antiferromagnetic"}, "run_times": {"this_property": ["The learned potential PET-OMat, first guess at the structure, which DFT may not use (8 atoms): 9 s on 4 vCPUs (AMD EPYC).", "The learned potential PET-OMat, screening and relaxations of candidate slabs, 3 runs (at most 96 atoms): from 27 s (1 face) to 3.8 min (13 faces) on 16 vCPUs, summing to 5.0 min.", "r²SCAN+rVV10 relaxation in a fixed cell, 6 runs (spin-polarised, cell with vacuum): from 23 s (32 atoms, 4 k-points, 5 steps) to 73 s (32 atoms, 4 k-points, 9 steps) on 16 vCPUs (AMD EPYC), summing to 4.4 min.", "r²SCAN+rVV10 single point, 11 runs (spin-polarised): from 11 s (16 atoms, 3×3×3 k-mesh) to 73 s (48 atoms, 9 k-points, cell with vacuum) on 16 vCPUs, summing to 5.6 min.", "r²SCAN+rVV10 single point (8 atoms, 48 k-points, spin-polarised): 23 s on 4 vCPUs (Intel Xeon).", "r²SCAN+rVV10 single point with band energies, 3 runs (48 atoms, spin-polarised, cell with vacuum): from 91 s (6 k-points, bands at 17 k-points) to 2.0 min (9 k-points, bands at 20 k-points) on 16 vCPUs (AMD EPYC), summing to 5.5 min.", "r²SCAN+rVV10 single point with band energies (8 atoms, 36 k-points, bands at 1 k-point, spin-polarised): 10 s on 4 vCPUs (AMD EPYC).", "HSE06 single point with band energies (8 atoms, 36 k-points, bands at 1 k-point, spin-polarised): 25 s on 16 vCPUs (AMD EPYC).", "HSE06 single point, 3 runs (32 atoms, 4 k-points, spin-polarised, cell with vacuum): 1.7 to 2.7 min each on 16 vCPUs, summing to 6.8 min.", "Together these used 7.4 vCPU-hours.", "These runs were for 3 cuts of its faces together."]}}